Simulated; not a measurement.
{"formula": "TiMnAl2", "space_group": "Cmcm", "property": "optical response and colour of a metal", "method": {"name": "r²SCAN", "program": "dft", "known_error": "In our tests on 21 metals, its reflectance near 633 nm missed the measured one by 4 percentage points in the median, but by 19 to 28 in copper, TiN and AuAl₂, and in an earlier test by 38 in VN."}, "notes": ["The spectrum is that of independent particles, without local fields or spin–orbit coupling. The free electrons' damping isn't calculated, but taken as 0.1 eV. The transitions between bands are smeared by 0.1 eV, and their lifetimes, which would smooth peaks and dips, are left out.", "A reflectance is a flat surface's at normal incidence, and the colour is that of its mirror reflection in daylight. They and ε are means over polarisations. The film is free-standing and has that mean ε, and the sunlight is AM1.5G. The sphere is far smaller than the wavelength, and a value for a range is a mean over photon energy.", "These are the figures of the magnetic order that is given, and can change much with that order. The plasma energy and colour can be far off if the moments are false.", "The lowest plasmon is taken as the first energy at which ε₁ rises through zero with an ε₂ under 2, or under 5 if that zero is sharp. The strongest peak of energy loss can lie far higher. Over 8 eV ε₁ often grazes zero, so the plasmon can be many eV wide, and another zero could have counted. Its energy hasn't been tested against measurement.", "The remaining notes are on the crystal's structure and ground state.", "r²SCAN can give a metal moments that are too large, or that the real one lacks, and can choose the wrong order."], "values": {"unscreened_plasma_energy_of_free_electrons_eV": 2.93, "least_unscreened_plasma_energy_over_polarisations_eV": 2.09, "polarisation_of_plasmon_and_onset": "along b", "lowest_plasmon_eV": 16.51, "interband_onset_eV": null, "reflectance_percent": {"450 nm": 51, "550 nm": 53, "633 nm": 54, "650 nm": 54}, "permittivity_at_633_nm": {"ε1": 1.6, "ε2": 21}, "interband_ε2": {"0.5 eV": 30, "0.75 eV": 32, "1 eV": 37, "1.25 eV": 32, "1.5 eV": 30, "2 eV": 21, "3 eV": 13, "5 eV": 11}, "colour_CIELAB": {"L*": 78, "a*": -1, "b*": 2, "C*": 2}, "sunlight_absorbed_by_an_opaque_piece_percent": 45, "daylight_through_a_10_nm_film_percent": 22, "width_of_hyperbolic_range_eV": 0.0, "absorption_of_a_small_sphere_in_water_um2_per_um3": {"400 to 700 nm": 15, "700 to 1350 nm": 4.3}, "mean_interband_ε2_from_800_to_2500_nm": 33}, "structure": {"cell": {"a": 4.07, "b": 9.538, "c": 6.47}, "sites": [["Ti", "4c", 0, 0.0768, 0.25], ["Mn", "4c", 0, 0.7929, 0.25], ["Al", "8f", 0, 0.3692, 0.0494]], "relaxed_in": "r²SCAN", "starting_structure": "a guess, made by putting other elements into a known structure and scaling its cell"}, "ground_state": {"method": "r²SCAN", "program": "dft", "energy_above_hull_meV_per_atom": 149, "magnetic_order": "ferrimagnetic"}, "notes_on_the_results": {"notes": ["The free electrons' plasma energy is 2.93 eV (3.1 along a, 3.4 along b and 2.1 along c). The plasmon is given for light polarised along b, where the crystal conducts best. That polarisation's ε₁ first rises through zero at 0.59 eV, but with an ε₂ of 38 that is too damped to count as a plasmon. The lowest zero that is sharp, or has little loss, is the plasmon at 16.51 eV.", "Up to 8 eV, the mean ε₂ of the transitions between bands has a local peak of 38 at 1.0 eV. For light polarised along b, the ε₂ of the transitions between bands is already over 1 at 0.3 eV, the lowest energy that is looked at, so no onset is given. A clear window, in which it stays under 1 just above the plasmon, is looked for only where the plasmon lies under 5 eV.", "At 633 nm, by axis, ε is 5.8 + 19i along a, −4.5 + 23i along b and 3.6 + 23i along c. Depending on the polarisation, it reflects 49% along a, 60% along b and 53% along c, a contrast of 11 points.", "The absorption of a small sphere of it in water has no strong, clear peak between 0.5 and 5 eV, but rises to 45 μm² per μm³ by 5 eV. The sphere's plasmon needs ε₁ near −3.5 and a small ε₂.", "From 1.62 eV to 5.35 eV, ε₁ is negative for one polarisation and positive for another, and that is the widest of several such stretches. But to count as hyperbolic it has to be larger in size than ε₂ in both, and no such range is 0.05 eV wide. Within that stretch it comes nearest at 2.84 eV, where ε is 3.5 + 15i along a, −3.2 + 11i along b and −1.9 + 16i along c."]}, "run_times": {"this_property": ["r²SCAN single point with independent-particle optics (8 atoms, 800 k-points, 400-point k-mesh for the optics, 96 bands, k·p interpolation between the k-points, spin-polarised): 82 s on 16 vCPUs (Intel Xeon)."]}}